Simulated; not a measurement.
{"formula": "TiCoIr2", "space_group": "P4/mmm", "property": "orbital make-up of the electronic states", "method": {"name": "r²SCAN, with Löwdin's projections of the states", "program": "our DFT code", "known_error": "In our tests on 61 crystals, our DFT code and VASP agreed within 0.05 eV on a centre and 1 point on a share nine times in ten, but another choice of orbitals often changes a share by 10 to 60% of itself, and typically moves a centre by 0.1 eV, or by 0.3 for an early metal's d and 0.7 for a metal's p."}, "notes": ["Our DFT code projects the states on free atoms' orbitals, made orthogonal by Löwdin's method, and our own script averages over energy, so counts and shares are approximate.", "A shell's centre is the mean energy of the middle 80% of its filled states, over all its element's atoms, and its marks are the means around their 10% and 90% points. Its count includes its share of the bonds, so a formally empty shell has one too.", "Energies are from the Fermi level, and states are counted down to −12 eV, or −17 for Ti 3d. A shell may have gaps between its marks, so its centre is a mean and needn't be a level. Weight in a distant band can pull a mark far out, and the centre too.", "Densities of states are of both spins, and are converged to about 5%, except beside narrow peaks and in dips. Those at the Fermi level are averaged over about 0.1 eV, so beside a steep edge they take in its tail.", "The rest of the states lies in shells that aren't named, such as most elements' outer s, or in no orbital, as between the atoms. Most metals' empty p shells aren't projected on, so their neighbours' counts and shares take in part of that weight.", "These states are calculated without spin–orbit coupling, which would split Ir 5d.", "The remaining notes are on the crystal's structure and ground state.", "r²SCAN puts the magnetic metals Cr, Fe and Co too low in energy beside many of their compounds, so one that has been made can seem unstable, most of all where that element is among its competing phases.", "r²SCAN can give a metal moments that are too large, or that the real one lacks, and can choose the wrong order."], "structure": {"cell": {"a": 3.857, "c": 3.638}, "sites": [["Ti", "1a", 0, 0, 0], ["Co", "1c", 0.5, 0.5, 0], ["Ir", "2e", 0, 0.5, 0.5]], "relaxed_in": "r²SCAN", "starting_structure": "a calculated one from the Alexandria database"}, "values": {"filled_shells": {"Ti 3d": {"electrons_per_atom": 2.9, "centre_eV": -2.7, "lower_mark_eV": -5.4, "upper_mark_eV": -0.5}, "Co 3d": {"electrons_per_atom": 7.7, "centre_eV": -2.16, "lower_mark_eV": -4.5, "upper_mark_eV": -0.5}, "Ir 5d": {"electrons_per_atom": 8.0, "centre_eV": -3.25, "lower_mark_eV": -5.4, "upper_mark_eV": -0.9}}, "states_at_the_fermi_level_per_eV_per_atom": 0.73, "mean_states_per_eV_per_atom_in_ranges_from_the_fermi_level": {"−1.5 to 0 eV": 1.27, "−0.3 to 0 eV": 1.0, "0 to 0.3 eV": 0.52, "0 to 1.5 eV": 0.53}, "shares_at_the_fermi_level_percent": {"Ir 5d": 41, "Co 3d": 33, "Ti 3d": 14, "the rest": 13}, "states_at_the_fermi_level_per_eV_per_atom_of_its_element": {"Ti 3d": 0.4, "Co 3d": 0.95, "Ir 5d": 0.59}}, "ground_state": {"method": "r²SCAN", "program": "our DFT code", "energy_above_hull_meV_per_atom": 38, "magnetic_order": "antiferromagnetic"}, "notes_on_the_results": {"notes": ["Within 1.5 eV of the Fermi level the density of states, per eV and atom and averaged over about 0.1 eV, is highest (1.63) at −1.45 eV. Within 1.5 eV of the Fermi level it is lowest (0.38) at +0.80 eV."]}, "run_times": {"this_property": ["Our DFT code, r²SCAN single point with density of states (8 atoms, 490 k-points, 2,592-point k-mesh for the density of states, spin-polarised): 23 s on 16 vCPUs (AMD EPYC)."]}}